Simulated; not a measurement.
{"formula": "InCrF6", "space_group": "C2/m", "property": "orbital make-up of the electronic states", "method": {"name": "r²SCAN+U+rVV10 (U = 1 eV on Cr), with Löwdin's projections of the states", "program": "our DFT code", "known_error": "In our tests on eleven compounds of Cr to Ni, VASP's U, which acts on other orbitals than our DFT code's, gave the d states 1 to 9 points more of the valence edge, in one made the lowest empty state another band's, and moved the d states' centre up by up to 0.4 eV and the anion's p down by up to 0.6 in the five where those were compared, while another choice of orbitals often changes a share by 10 to 60% of itself."}, "notes": ["Our DFT code projects the states on free atoms' orbitals, made orthogonal by Löwdin's method, and our own script averages over energy, so counts and shares are approximate.", "A shell's centre is the mean energy of the middle 80% of its filled states, over all its element's atoms, and its marks are the means around their 10% and 90% points. Its count includes its share of the bonds, so a formally empty shell has one too.", "What a shell has below the lowest energy that is counted, as in the 2s bands of N, O and F, is left out, so its count can be short.", "Energies are from the valence-band top, and states are counted down to −12 eV, or −17 for In 5s. A shell may have gaps between its marks, so its centre is a mean and needn't be a level. Weight in a distant band can pull a mark far out, and the centre too.", "The U lowers the filled states of the shell that it acts on and raises the empty ones, so these figures depend on its size.", "The shares of the highest filled and the lowest empty state are means over any states that are degenerate with them. Those within 0.3 eV can differ, since a flatter band nearby can outweigh that state.", "The rest of the states lies in shells that aren't named, such as most elements' outer s, or in no orbital, as between the atoms. Most metals' empty p shells aren't projected on, so their neighbours' counts and shares take in part of that weight.", "These states are calculated without spin–orbit coupling, which would split In 5p.", "The remaining notes are on the crystal's structure and ground state.", "In our tests on five chlorides and bromides, the gap in r²SCAN with a U was up to 1.5 eV too narrow. We have tested no fluoride, whose gap may be several eV too narrow.", "r²SCAN+U+rVV10 can choose the wrong magnetic order, or give one to a crystal that really has none."], "caution": "The crystal's structure or ground state is in some doubt; see the notes after the results.", "structure": {"cell": {"a": 5.073, "b": 8.087, "c": 5.015, "beta": 102.94}, "sites": [["In", "2a", 0, 0, 0], ["Cr", "2d", 0, 0.5, 0.5], ["F", "4i", 0.2416, 0, 0.7208], ["F", "8j", 0.2192, 0.345, 0.7449]], "relaxed_in": "r²SCAN+U+rVV10 (U = 1 eV on Cr)", "starting_structure": "a calculated one from the Alexandria database"}, "values": {"filled_shells": {"In 5s": {"electrons_per_atom": 0.4, "centre_eV": -6.28, "lower_mark_eV": -6.6, "upper_mark_eV": -3.9}, "In 5p": {"electrons_per_atom": 0.5, "centre_eV": -4.66, "lower_mark_eV": -5.5, "upper_mark_eV": -2.6}, "Cr 3d": {"electrons_per_atom": 3.8, "centre_eV": -1.99, "lower_mark_eV": -5.1, "upper_mark_eV": -0.1}, "F 2p": {"electrons_per_atom": 5.6, "centre_eV": -3.52, "lower_mark_eV": -5.3, "upper_mark_eV": -2.3}}, "shares_within_0.3_eV_of_the_valence_band_top_percent": {"Cr 3d": 68, "F 2p": 29, "In 5p": 1, "the rest": 3}, "shares_within_0.3_eV_of_the_conduction_band_bottom_percent": {"Cr 3d": 63, "F 2p": 15, "In 5s": 12, "the rest": 10}, "shares_of_the_highest_filled_state_percent": {"Cr 3d": 66, "F 2p": 32, "the rest": 2}, "shares_of_the_lowest_empty_state_percent": {"Cr 3d": 62, "In 5s": 14, "F 2p": 14, "the rest": 11}, "other_spins_edge_below_the_valence_band_top_eV": 2.05, "other_spins_edge_above_the_conduction_band_bottom_eV": 0.33, "top_and_bottom_have_opposite_spins": false}, "ground_state": {"method": "r²SCAN+U+rVV10", "program": "our DFT code", "energy_above_hull_meV_per_atom": 66, "magnetic_order": "ferromagnetic", "kind_of_order_is_decided_in_this_method": false}, "notes_on_the_results": {"notes": ["The remaining notes are on the crystal's structure and ground state.", "Another structure of this formula, one from Alexandria in space group R-3, lies 65 meV per atom below the crystal.", "The magnetic order is undecided, since the lowest states are too close to rank with confidence."]}, "run_times": {"this_property": ["Our DFT code, r²SCAN+U+rVV10 single point with density of states (8 atoms, 180 k-points, 2,028-point k-mesh for the density of states, spin-polarised): 34 s on 16 vCPUs (AMD EPYC)."]}}